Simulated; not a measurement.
{"formula": "LuScCCl2", "space_group": "P3m1", "property": "spin–orbit splittings at the band edges", "method": {"name": "r²SCAN with spin–orbit coupling", "program": "dft", "known_error": "In our tests on 11 semiconductors with no atom heavier than tellurium, r²SCAN's split-off energies were typically 5% under the measured ones (in Carrier and Wei, arXiv:cond-mat/0403409), while its gaps are usually too narrow, and its spin splittings have had only one test against measurement (Sakano et al., arXiv:1205.3005)."}, "notes": ["The bands, and so the gap, were made self-consistent with spin–orbit coupling, with no atom moved."], "caution": "The crystal's structure or ground state is in some doubt; see the notes after the results.", "values": {"r²SCAN_gap_without_the_coupling_eV": 1.11, "r²SCAN_gap_with_the_coupling_eV": 1.1, "valence_top_at": "Γ", "conduction_bottom_at": "M", "valence_spin_splitting_meV": 0, "valence_spin_splitting_coefficient_α_eV_Å": 0.08, "conduction_spin_splitting_meV": 0, "conduction_spin_splitting_coefficient_α_eV_Å": 0.18}, "structure": {"cell": {"a": 3.503, "c": 8.963}, "sites": [["Lu", "1a", 0, 0, 0], ["Sc", "1b", "1/3", "2/3", 0.281], ["C", "1c", "2/3", "1/3", 0.1441], ["Cl", "1a", 0, 0, 0.4633], ["Cl", "1b", "1/3", "2/3", 0.8049]], "relaxed_in": "r²SCAN+rVV10", "starting_structure": "a calculated one from the Open Quantum Materials Database"}, "ground_state": {"method": "r²SCAN+rVV10", "program": "dft", "energy_above_hull_meV_per_atom": 9, "magnetic_order": "none"}, "notes_on_the_results": {"notes": ["Without the coupling, neither edge is a threefold level that lies clear of the other bands, so no split-off energy is given.", "Spins at the valence edge: the band's two branches lie within 1 meV of each other. Near Γ they part by 2αk, with a linear coefficient α of 0.08 eV Å across [0 0 1] and next to nothing along it. The two branches carry next to no spin. What they have is about 2% of a full spin, and its share on one axis, 51%, doesn't count.", "Spins at the conduction edge: the band's two branches lie within 1 meV of each other. Near M they part by 2αk, with a linear coefficient α of 0.18 eV Å along [0 1 0] and next to nothing across it. The spins keep mostly to one axis, roughly along [3 1 1]. Their component along it makes up 100% of their squared length, with each direction of k weighted by its splitting squared. The points that are equivalent to it, or nearly, have other axes, and over them all the share is 39%. Rashba's pattern makes up 52% of the spins' squared length, with the same weights.", "The remaining notes are on the crystal's structure and ground state.", "At its size, the gap in r²SCAN+rVV10 is typically 20 to 40% too narrow, by our tests, and can be under half the real one."]}, "run_times": {"this_property": ["r²SCAN single point, 2 runs (5 atoms): 6 s (144 k-points) and 11 s (540 k-points) on 4 vCPUs (Intel Xeon).", "r²SCAN single point with band energies, 2 runs (5 atoms, 144 k-points): 5 s (bands at 8 k-points) and 10 s (bands at 69 k-points) on 4 vCPUs (Intel Xeon).", "r²SCAN+SOC single point with band energies (5 atoms, 144 k-points, with a search for the band edges over many further k-points): 18 s on 16 vCPUs (Intel Xeon).", "Together these used 6.9 vCPU-minutes."]}}